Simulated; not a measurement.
{"formula": "BaIr2GeAs", "space_group": "I4mm", "property": "Bader charges", "method": {"name": "r²SCAN, with Bader's analysis of the density", "program": "our DFT code", "known_error": "In our tests on over 100 crystals, our DFT code's and VASP's mean charges of an element differed by 0.01 e in the median, and by about 0.3 e at most, in perchlorates, where our DFT code's match a calculation with all the electrons."}, "notes": ["A Bader charge is not an oxidation state: in a salt it's usually smaller, and in an alloy it also counts how the atoms share the space.", "Our own script averages the atoms' charges, and gives any maximum of the density on a bond between two like atoms of a non-metal or metalloid to those atoms.", "Electrons between the atoms, as in an electride, count as an atom's unless the density has a maximum there.", "The values leave out spin–orbit coupling."], "values": {"mean_charges_e": {"Ba": 1.33, "Ir": -0.59, "Ge": 0.03, "As": -0.18}, "mean_basin_volumes_Å3": {"Ba": 26.5, "Ir": 20.9, "Ge": 19.9, "As": 20.4}}, "structure": {"cell": {"a": 4.107, "c": 12.877}, "sites": [["Ba", "2a", 0, 0, 0], ["Ir", "4b", 0, 0.5, 0.2475], ["Ge", "2a", 0, 0, 0.3532], ["As", "2a", 0, 0, 0.6458]], "relaxed_in": "r²SCAN", "starting_structure": "a calculated one from the Open Quantum Materials Database"}, "ground_state": {"method": "r²SCAN", "program": "our DFT code", "energy_above_hull_meV_per_atom": 0, "magnetic_order": "none"}, "run_times": {"this_property": ["Our DFT code, r²SCAN single point with Bader charges (5 atoms, 800 k-points): 20 s on 4 vCPUs (AMD EPYC)."]}}